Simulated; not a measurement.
{"formula": "Na2ScIrO6", "space_group": "I4/m", "property": "magnetic ground state among collinear orders", "method": {"name": "r²SCAN", "program": "The DFT code, and the DFT code for spin–orbit coupling, in r²SCAN's locally collinear form", "known_error": "On oxides and halides that come out as metals without a U in our tests, it told rightly whether a magnet has a net moment or is an antiferromagnet in 25 of 44, and gave moments to 32 of 38 that have no magnetic order. Its competing phases and elements may have used any of our builds. Put on one zero, their energies agreed within 0.13 meV per atom in nine of ten, but about one magnetic run in fifty ended in another state."}, "notes": ["The moments are spins alone, and a site's is that within a sphere whose radius is about 0.4 of its atom's shortest bond. That holds only a third to three quarters of a 4d or 5d ion's spin.", "A label such as O1 counts that element's sites, in the structure's order.", "The values with spin–orbit coupling rest on a further run, with no atom moved and the spins started along c. All the others leave it out.", "Without a U, r²SCAN can turn an insulating oxide or halide with moments into a metal.", "The magnetic orders were compared without spin–orbit coupling, which is strong on Ir, and can change which is lowest.", "r²SCAN can give a metal moments that are too large, or that the real one lacks, and can choose the wrong order."], "caution": "Some of these results are doubtful; see the notes after them.", "values": {"magnetic_order": "antiferromagnetic", "kind_of_order_is_decided_in_this_method": true, "net_moment_μB_per_formula_unit": 0.0, "site_moments_μB": {"Ir": [0.58, -0.58], "O1": [0.12, -0.12], "O2": [0.06, -0.06]}, "with_spin_orbit": {"sizes_of_spin_moments_μB": {"Ir": 0.45}}, "without_it_on_the_same_k_points": {"sizes_of_spin_moments_μB": {"Ir": 0.58}}, "list_of_orders": [{"order": "the ground state's order (spins opposed in half of the Ir–Ir pairs at 5.42 Å and 3/4 at 5.51 Å)", "energy_meV_per_magnetic_atom": -29}, {"order": "spins opposed in 1/4 of the Ir–Ir pairs at 5.42 Å and 3/4 at 5.51 Å", "energy_meV_per_magnetic_atom": -28}, {"order": "spins opposed in none of the Ir–Ir pairs at 5.42 Å and all at 5.51 Å", "energy_meV_per_magnetic_atom": -25}, {"order": "spins opposed in half of the Ir–Ir pairs at 5.42 Å and half at 5.51 Å", "energy_meV_per_magnetic_atom": -24}, {"order": "spins opposed in all of the Ir–Ir pairs at 5.42 Å and half at 5.51 Å", "energy_meV_per_magnetic_atom": -19.4}, {"order": "parallel spins", "energy_meV_per_magnetic_atom": 0}]}, "structure": {"cell": {"a": 5.417, "c": 7.927}, "sites": [["Na", "4d", 0, 0.5, 0.25], ["Sc", "2a", 0, 0, 0], ["Ir", "2b", 0, 0, 0.5], ["O", "4e", 0, 0, 0.261], ["O", "8h", 0.2008, 0.3242, 0]], "relaxed_in": "r²SCAN", "starting_structure": "a calculated one from the Open Quantum Materials Database"}, "ground_state": {"method": "r²SCAN", "program": "The DFT code, and the DFT code for spin–orbit coupling, in r²SCAN's locally collinear form", "energy_above_hull_meV_per_atom": 31}, "notes_on_the_results": {"notes": ["By their coarse meshes of k-points, the list's energies can be several meV off.", "Spins are opposed in half of the Ir–Ir pairs at 5.42 Å and in 3/4 at 5.51 Å.", "This is the lowest state found from nine collinear starts. The list's distances and energies, per Ir, are from rougher runs with fewer k-points, on the structure relaxed from parallel spins. With the two compared states relaxed and with the full k-points, this state lies 28 meV per Ir below parallel spins. The list leaves out the state without moments, which lies at +35.", "The run with the coupling was started afresh, and also from larger moments. The starts ended within 0.1 meV per atom of each other, and the first is given.", "With spin–orbit coupling, Ir's spin density can point many ways within each atom, and r²SCAN has no unique form for that. The run with it takes the locally collinear form, which follows the spin's direction at each point. The gap and Ir's spin can depend strongly on that choice, and on the code. The projected form, which is the DFT code's default and takes only the spin along one axis, tends to give narrower gaps, and the multicollinear form wider ones. None is known to be the most accurate.", "The integral of the spin density's size, whatever its direction, is 1.23 μB per formula unit with the coupling and 1.51 without it."]}}